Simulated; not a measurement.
{"formula": "Sr2Sn3", "space_group": "P4/mbm", "property": "relaxed structure and formation energy", "method": {"name": "r²SCAN", "program": "dft", "known_error": "On alloys and other crystals with few anions or none in our tests, it missed measured formation enthalpies by 0.05 eV per atom and volumes by 1.5% on average. Its competing phases and elements may have used any of our builds. Put on one zero, their energies agreed within 0.13 meV per atom in nine of ten, but about one magnetic run in fifty ended in another state."}, "notes": ["A learned potential took the relaxation's first steps, and DFT finished it. No distortion of lower symmetry was looked for, except any that an order of spins or orbitals brings, so the crystal may be unstable against one.", "The values with spin–orbit coupling rest on a further run, with no atom moved. All the others leave it out.", "The hull is built from a list of measured and predicted phases of these elements, in the same method. Most of those were relaxed by a learned potential and then loosely by DFT, which in a few left the potential's cell as it was.", "The states at the Fermi level are averaged over about 0.1 eV.", "A label such as Sn1 counts that element's sites, in the structure's order.", "The formation energy is relative to fcc Sr (ferromagnetic in r²SCAN, unlike the real metal; the moments lower that metal by about 8 meV per Sr atom) and grey Sn.", "Our list of phases has no other structure of this formula, so none was compared.", "r²SCAN puts grey tin, the reference for Sn, about 0.1 eV per atom too far below white tin, the metal (against the real difference in Mehl et al., arXiv:2010.07168). So a metal's formation energy can be about 0.1 eV too high for each Sn atom, as our fit to measured intermetallics also finds, with a wide scatter. That changes its energy above the hull only where elemental Sn is a competing phase."], "values": {"formation_energy_eV_per_atom": -0.626, "energy_above_hull_meV_per_atom": 54, "cohesive_energy_eV_per_atom": 3.3, "band_gap_eV": 0.0, "states_at_fermi_level_per_eV_per_atom": 0.47, "unenhanced_sommerfeld_coefficient_mJ_per_K2_per_mol_of_atoms": 1.11, "density_g_per_cm3": 5.43, "volume_Å3_per_atom": 32.52, "magnetic_order": "none", "formation_energy_with_spin_orbit_eV_per_atom": -0.629, "band_gap_with_spin_orbit_eV": 0.0, "states_at_fermi_level_with_spin_orbit_per_eV_per_atom": 0.47, "dimensions_of_bonding": 3, "is_polar": false, "nearest_neighbours_Å": {"Sn–Sn": 2.89, "Sr–Sn": 3.37}, "neighbours": {"Sr": "10 Sn (2 at 3.37, 4 at 3.50 and 4 at 3.89 Å) and 5 Sr (1 at 4.00 and 4 at 4.22 Å)", "Sn1": "4 Sn at 3.19 Å and 8 Sr at 3.89 Å", "Sn2": "3 Sn (1 at 2.89 and 2 at 3.19 Å) and 6 Sr (2 at 3.37 and 4 at 3.50 Å)"}, "lowest_mixture_of_other_formulas": [{"formula": "SrSn2", "space_group": "P6_3mc", "share_of_atoms": 0.6, "formation_energy_eV_per_atom": -0.604, "structure_is_by_analogy": true}, {"formula": "SrSn", "space_group": "Cmcm", "share_of_atoms": 0.4, "formation_energy_eV_per_atom": -0.795, "structure_is_from": "the Materials Project"}], "energy_above_that_mixture_meV_per_atom": 54}, "structure": {"cell": {"a": 8.087, "c": 4.973}, "sites": [["Sr", "4g", 0.175, 0.675, 0], ["Sn", "2b", 0, 0, 0.5], ["Sn", "4h", 0.3736, 0.8736, 0.5]], "relaxed_in": "r²SCAN", "before_relaxation": {"source": "a calculated one from the Alexandria database", "space_group": "P4/mbm", "cell": {"a": 8.099, "c": 5}, "sites": [["Sr", "4g", 0.1739, 0.6739, 0], ["Sn", "2b", 0, 0, 0.5], ["Sn", "4h", 0.372, 0.872, 0.5]]}}, "notes_on_the_results": {"notes": ["The relaxed crystal is itself among the listed phases, one built by analogy.", "No lower state came from starting with parallel or opposed spins."]}, "run_times": {"relaxation_and_ground_state": ["The learned potential PET-MAD, first guess at the structure, which DFT may not use (10 atoms): 12 s on 4 vCPUs (AMD EPYC).", "r²SCAN single point, 7 runs (10 atoms): from 8 s (90 k-points, light settings) to 20 s (90 k-points, spin-polarised, light settings) on 4 vCPUs (AMD EPYC), summing to 1.7 min.", "r²SCAN single point, 4 runs (spin-polarised, light settings): from 10 s (10 atoms, 90 k-points) to 13 s (20 atoms, 54 k-points) on 16 vCPUs (AMD EPYC), summing to 44 s.", "r²SCAN relaxation (10 atoms, 128 k-points, 4 steps): 9 s on 16 vCPUs (AMD EPYC).", "r²SCAN single point with band energies (10 atoms, 144 k-points, bands at 88 k-points): 12 s on 16 vCPUs (AMD EPYC).", "r²SCAN single point with density of states (10 atoms, 54 k-points, 432-point k-mesh for the density of states): 20 s on 4 vCPUs (AMD EPYC).", "r²SCAN+SOC single point with density of states (10 atoms, 54 k-points, 432-point k-mesh for the density of states): 21 s on 16 vCPUs (AMD EPYC).", "Together these used 32 vCPU-minutes."]}}